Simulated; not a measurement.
{"formula": "Sc3Ni8Ag", "space_group": "R3m", "property": "relaxed structure and formation energy", "method": {"name": "r²SCAN", "program": "dft", "known_error": "On alloys and other crystals with few anions or none in our tests, it missed measured formation enthalpies by 0.05 eV per atom and volumes by 1.5% on average. Its competing phases and elements may have used any of our builds. Put on one zero, their energies agreed within 0.13 meV per atom in nine of ten, but about one magnetic run in fifty ended in another state."}, "notes": ["A learned potential took the relaxation's first steps, and DFT finished it. No distortion of lower symmetry was looked for, except any that an order of spins or orbitals brings, so the crystal may be unstable against one.", "The hull is built from a list of measured and predicted phases of these elements, in the same method. Most of those were relaxed by a learned potential and then loosely by DFT, which in a few left the potential's cell as it was.", "In our tests the cohesive energies of 22 transition metals missed by 0.4 eV per atom on average, and a compound carries its elements' errors in proportion.", "The states at the Fermi level are averaged over about 0.1 eV.", "A label such as Sc1 counts that element's sites, in the structure's order.", "The formation energy is relative to hcp Sc (ferromagnetic in r²SCAN, unlike the real metal; the moments lower that metal by about 40 meV per Sc atom), ferromagnetic fcc Ni and fcc Ag.", "Our list of phases has no other structure of this formula, so none was compared."], "caution": "Some of these results are doubtful; see the notes after them.", "values": {"formation_energy_eV_per_atom": -0.397, "energy_above_hull_meV_per_atom": 0, "cohesive_energy_eV_per_atom": 4.74, "band_gap_eV": 0.0, "states_at_fermi_level_per_eV_per_atom": 0.73, "unenhanced_sommerfeld_coefficient_mJ_per_K2_per_mol_of_atoms": 1.73, "density_g_per_cm3": 7.49, "volume_Å3_per_atom": 13.16, "magnetic_order": "ferromagnetic", "kind_of_order_is_decided_in_this_method": false, "net_moment_μB_per_formula_unit": 0.47, "dimensions_of_bonding": 3, "is_polar": true, "nearest_neighbours_Å": {"Ni–Ni": 2.38, "Sc–Ni": 2.73, "Ni–Ag": 2.8}, "neighbours": {"Sc1": "12 Ni (3 at 2.74, 3 at 2.80 and 6 at 2.91 Å), 3 Ag at 2.89 Å and 1 Sc at 3.06 Å", "Sc2": "12 Ni (6 at 2.80 and 6 at 2.83 Å) and 4 Sc (3 at 3.02 and 1 at 3.06 Å)", "Sc3": "12 Ni (6 at 2.73, 3 at 2.86 and 3 at 2.95 Å), 1 Ag at 2.85 Å and 3 Sc at 3.02 Å", "Ni1": "6 Ni (3 at 2.42 and 3 at 2.43 Å), 3 Sc at 2.80 Å and 3 Ag at 2.81 Å [icosahedron]", "Ni2": "6 Ni (3 at 2.39 and 3 at 2.40 Å) and 6 Sc (3 at 2.83 and 3 at 2.86 Å) [icosahedron]", "Ni3": "6 Ni at 2.39 to 2.43 Å, 5 Sc (2 at 2.80, 2 at 2.91 and 1 at 2.95 Å) and 1 Ag at 2.80 Å [icosahedron]", "Ni4": "6 Ni at 2.38 to 2.43 Å, 4 Sc (2 at 2.73, 1 at 2.74 and 1 at 2.83 Å) and 2 Ag at 2.86 Å [icosahedron]", "Ag": "12 Ni (3 at 2.80, 3 at 2.81 and 6 at 2.86 Å) and 4 Sc (1 at 2.85 and 3 at 2.89 Å)"}, "lowest_mixture_of_other_formulas": [{"formula": "ScNi3", "space_group": "R-3m", "share_of_atoms": 0.667, "formation_energy_eV_per_atom": -0.401, "structure_is_by_analogy": true}, {"formula": "ScNi2", "space_group": "Fd-3m", "share_of_atoms": 0.25, "formation_energy_eV_per_atom": -0.488, "structure_is_from": "the Materials Project"}, {"formula": "Ag", "share_of_atoms": 0.083}], "energy_above_that_mixture_meV_per_atom": -8}, "structure": {"cell": {"a": 4.811, "c": 23.639}, "sites": [["Sc", "3a", 0, 0, 0], ["Sc", "3a", 0, 0, 0.1294], ["Sc", "3a", 0, 0, 0.5126], ["Ni", "3a", 0, 0, 0.3183], ["Ni", "3a", 0, 0, 0.818], ["Ni", "9b", 0.1665, 0.8335, 0.4024], ["Ni", "9b", 0.1683, 0.8317, 0.9006], ["Ag", "3a", 0, 0, 0.6329]], "relaxed_in": "r²SCAN", "before_relaxation": {"source": "a calculated one from the Open Quantum Materials Database", "space_group": "R3m", "cell": {"a": 4.847, "c": 23.778}, "sites": [["Sc", "3a", 0, 0, 0], ["Sc", "3a", 0, 0, 0.1294], ["Sc", "3a", 0, 0, 0.5124], ["Ni", "3a", 0, 0, 0.3183], ["Ni", "3a", 0, 0, 0.8179], ["Ni", "9b", 0.1663, 0.8337, 0.4025], ["Ni", "9b", 0.1682, 0.8318, 0.9003], ["Ag", "3a", 0, 0, 0.6329]]}}, "notes_on_the_results": {"notes": ["Its moments are too faint for the states to be ranked, so the kind of order isn't decided.", "The relaxed crystal is itself among the listed phases, one from OQMD.", "DFT often gives a metal weak moments that the real one lacks, so this one's may not be real."]}, "run_times": {"relaxation_and_ground_state": ["The learned potential PET-OMat, first guess at the structure, which DFT may not use (12 atoms): 7 s on 4 vCPUs (AMD EPYC).", "r²SCAN single point, 9 runs (12 atoms): from 17 s (242 k-points, light settings) to 1.9 min (500 k-points, spin-polarised) on 4 vCPUs, summing to 9.7 min.", "r²SCAN single point, 8 runs (spin-polarised, light settings): from 28 s (24 atoms, 121 k-points) to 41 s (12 atoms, 242 k-points) on 16 vCPUs (AMD EPYC), summing to 4.8 min.", "r²SCAN relaxation (12 atoms, 256 k-points, spin-polarised, 5 steps): 74 s on 4 vCPUs (Intel Xeon 6975P-C).", "r²SCAN single point with band energies (12 atoms, 500 k-points, bands at 154 k-points, spin-polarised): 40 s on 16 vCPUs (AMD EPYC).", "Together these used 2.2 vCPU-hours."]}}